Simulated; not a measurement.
{"formula": "GdMgFe2O6", "space_group": "P1", "property": "band gap", "method": {"name": "HSE06, without phonons or spin–orbit coupling", "program": "dft", "known_error": "In our tests on 44 magnetic insulators of 3d metals, HSE06 missed the measured gap, mostly an edge of absorption, by 0.7 eV on average, and was usually too wide."}, "notes": ["The least direct gap is taken within one spin.", "HSE06's band edges were sought on its k-mesh, at points where the ground state's bands lie at or near their edges, and where its own levels pointed to a narrower gap. So a place that symmetry doesn't fix is usually taken from those bands, and is only rough.", "HSE06 can hold up moments and open a false gap in a compound that is really a metal, as many with one d electron or a mixed valence are.", "HSE06 with spin–orbit coupling isn't set up here for magnets.", "Coordinates of k are in the reciprocal axes of the conventional cell.", "The remaining notes are on the crystal's structure and ground state.", "r²SCAN+U can choose the wrong magnetic order, or give one to a crystal that really has none."], "caution": "The crystal's structure or ground state is in some doubt; see the notes after the results.", "structure": {"cell": {"a": 5.182, "b": 5.518, "c": 7.439, "alpha": 91.27, "beta": 90.02, "gamma": 90.13}, "sites": [["Gd", "1a", 0, 0, 0], ["Gd", "1a", 0.5005, 0.3586, 0.5042], ["Mg", "1a", 0.4602, 0.4975, 0.9951], ["Mg", "1a", 0.9596, 0.8587, 0.5161], ["Fe", "1a", 0.4823, 0.9237, 0.7492], ["Fe", "1a", 0.4866, 0.9157, 0.2543], ["Fe", "1a", 0.9824, 0.4352, 0.7547], ["Fe", "1a", 0.9864, 0.4427, 0.2498], ["O", "1a", 0.0805, 0.4762, 0.4917], ["O", "1a", 0.1795, 0.7304, 0.8034], ["O", "1a", 0.2019, 0.7272, 0.1869], ["O", "1a", 0.2799, 0.2537, 0.1905], ["O", "1a", 0.2997, 0.245, 0.8099], ["O", "1a", 0.3471, 0.9574, 0.4886], ["O", "1a", 0.5825, 0.8775, 0.0127], ["O", "1a", 0.6843, 0.6335, 0.6953], ["O", "1a", 0.7002, 0.6281, 0.3153], ["O", "1a", 0.7793, 0.1039, 0.3131], ["O", "1a", 0.7988, 0.1175, 0.6948], ["O", "1a", 0.8498, 0.4024, 0.0132]], "relaxed_in": "r²SCAN+U (U = 2.5 eV on Fe)", "starting_structure": "a guess, made by putting other elements into a known structure and scaling its cell"}, "values": {"band_gap_eV": 1.28, "gap_type": "indirect", "valence_top_at": "zone-boundary point k = (0.5, 0, −0.5)", "conduction_bottom_at": "near k = (0.35, 0.16, −0.01)", "least_direct_gap_eV": 1.32, "least_direct_gap_at": "zone-boundary point k = (0.5, 0, 0)", "band_gap_with_spin_orbit_eV": null, "sizes_of_the_largest_moments_within_atomic_spheres_μB": {"Gd": 6.86, "Fe": 3.93, "O": 0.14}}, "ground_state": {"method": "r²SCAN+U", "program": "dft", "energy_above_hull_meV_per_atom": 92, "band_gap_eV": 0.36, "magnetic_order": "ferrimagnetic", "kind_of_order_is_decided_in_this_method": false}, "notes_on_the_results": {"notes": ["Both edges belong to the minority spin.", "The remaining notes are on the crystal's structure and ground state.", "The crystal's relaxation began in space group Pmn2_1 with 20 atoms in the primitive cell, and didn't keep that symmetry.", "The magnetic order is undecided, since the runs disagree on how the lowest states rank.", "Against the structure on which the magnetic orders were first compared, the lowest one's relaxation strains the crystal by up to 1.9% and shifts atoms by up to 0.11 Å."]}, "run_times": {"this_property": ["HSE06 single point with band energies (20 atoms, 32 k-points, bands at 5 k-points, spin-polarised): 2.4 min on 16 vCPUs (Intel Xeon)."]}}